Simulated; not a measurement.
{"formula": "SrTi2As2O", "space_group": "P4/mmm", "property": "altermagnetism and spin splitting", "method": {"name": "r²SCAN", "program": "dft", "known_error": "Its classing of a given order agreed with a second analysis for all 137 antiferromagnets in our tests, so it is as sure as the calculated order and structure."}, "notes": ["These values belong to the calculated collinear order, which may well not be the real one, and another order would have others.", "In the calculated order, spins are opposed in half of the Ti–Ti pairs at 2.84 Å and in half at 4.02 Å. The real crystal's pattern can be another."], "caution": "The crystal's structure or ground state is in some doubt; see the notes after the results.", "structure": {"cell": {"a": 4.015, "c": 7.127}, "sites": [["Sr", "1a", 0, 0, 0], ["Ti", "2e", 0, 0.5, 0.5], ["As", "2h", 0.5, 0.5, 0.2476], ["O", "1b", 0, 0, 0.5]], "relaxed_in": "r²SCAN", "starting_structure": "a calculated one, made by putting other elements into a structure from the Materials Project or the Crystallography Open Database and relaxing it with the learned potential PET-OMat"}, "values": {"is_altermagnet": false, "largest_spin_moment_within_a_sphere_μB": 0.41}, "ground_state": {"method": "r²SCAN", "program": "dft", "energy_above_hull_meV_per_atom": 31, "magnetic_order": "antiferromagnetic"}, "notes_on_the_results": {"notes": ["It isn't an altermagnet, since a translation takes one spin's atoms to the other's, which makes the two spins' bands the same at every k-point. None of the orders that were searched is one.", "The remaining notes are on the crystal's structure and ground state.", "DFT often gives a metal weak moments that the real one lacks, so this one's may not be real.", "In its magnetic order, a distortion shifts atoms by up to 0.02 Å, which is averaged out in the structure that is given."]}}